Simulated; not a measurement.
{"property": "XPS core-level shifts at a defect", "host": "4H-SiC", "formula": "SiC", "space_group": "P6_3mc", "defect": "Ti on a site of Si next to an interstitial H", "symbol": "Ti_Si–H_i(+1)", "charge": 1, "series": ["Core-level shifts of Ti in 4H-SiC", "Core-level shifts of the host's atoms around a guest on a site of Si next to an interstitial H in 4H-SiC"], "method": "Every value is calculated by DFT, and not measured, in the plane-wave PAW program VASP 6.6.1. The cell has 160 sites, on a lattice from r²SCAN in our DFT code, with one mean-value k-point, a cutoff of 410 eV and the PAW files C, H, Si_GW and Ti_sv. The start is the lowest state of this charge in an earlier search of many sites, shapes and spins, in r²SCAN and HSE06. Its relaxation is in the meta-GGA r²SCAN, as a closed shell. That state's bonds, charges and core levels are used to choose at most three atoms, within 5.5 Å of the defect. On that structure, r²SCAN, the screened hybrid HSE06 and the GGA PBEsol give each one's binding energy as the difference of two total energies (ΔSCF), without and with a whole core hole. Its electron leaves the cell, the valence electrons relax, and the atoms and the other core electrons are held. The hole has no spin, and there is no spin–orbit coupling. Such an energy holds a constant of the PAW file, so only its shift is given, from a reference in the same supercell. Our own code aligns each cell with the perfect one by its far atoms' core levels, and takes out the potential of a charged defect's images, as Kumagai and Oba's point charges (Phys. Rev. B 89, 195205) in the crystal's calculated static permittivity. Bader charges are from critic2, with the smooth valence density summed in the whole density's basins, so they can differ from all-electron ones. The warm-ups start from neutral atoms' density, which in a charged cell draws a harmless warning from VASP's mixer (BRMIX).", "definitions": "A positive shift is to a higher binding energy. It's that between two peaks of one sample, with one Fermi level, in the limit of few defects. A defect that moves the Fermi level also moves all the peaks together, which isn't counted. A charged defect's own potential is counted, with no screening by free carriers or by a nearby defect of the other sign. The initial-state part is from the Kohn–Sham core level in the ground state, and the screening part is the rest, which is negative where the electrons screen the hole better than at the reference. The final state is the one that an SCF with a closed shell reached, and there are no satellites, widths or intensities. Few atoms lie beside a dilute defect, so a shift doesn't show that its peak could be seen. A small v is a vacancy.", "lab_check": "This method missed its lab check, whose mark was a mean miss of 25%. On 36 shifts of a host's atom with one or two known bonds changed, r²SCAN's mean miss was 0.63 eV, or 56% of the measured shifts' mean size (59% in HSE06 and 52% in PBEsol). Of the 34 that were measured at 0.3 eV or more, it gave 33 the right sign and 1 almost no shift, but it gave the smaller shift of Si–H in silicon the wrong sign. All are lines of O, C, Si, Ge or As, so no metal's line was checked, and none was measured at a lone defect in a bulk crystal. They are of the same bond at a surface, at an interface or in a film, where its strain, screening and charge differ. Our shift was too large in 13 of the 14 where our defect was charged (mostly O–H), and too small in 15 of the 22 where it was neutral. On 6 shifts between two forms of a guest, mostly in heavily doped or implanted samples, r²SCAN's mean miss was 2.55 eV (89%), with every sign right. Most of that miss is from two shifts in SiO₂ between forms of opposite charge, which it made about 2.5 times too large.", "known_error": "In our tests in r²SCAN, a cell about twice as large moved 35 shifts at 16 charged defects by a mean 0.02 eV (1.5% of their mean size) and at most 0.08, and 12 shifts at 6 neutral ones by a mean 0.04 eV (6%) and at most 0.15, at a deep defect in silicon. A cutoff of 600 eV with harder PAW files for the light elements moved 20 shifts by a mean 0.01 eV (0.7%). Like atoms' core levels in the perfect cells differ by up to 0.04 eV, and mostly by under 0.01, so a shift of under 0.1 eV means little. Searching 61 defects again, with three times the random moves, found a lower state at 7 of their 183 stable charges (4%).", "notes": ["H has no core level.", "In our tests on a few gas molecules, the frozen core of this PAW file for Si made Si 2p shifts about 10% larger than all-electron ΔSCF's in PySCF with bonds to F or Cl, and about 20% with bonds to O."], "lines": [{"line": "Ti 2p", "atom": "Ti1", "which": "the defect's own Ti", "neighbours_in_r²SCAN": "1 H at 1.88 Å, 4 C at 1.96 to 2.15 Å and 3 Si at 2.56 to 2.57 Å", "Bader_charge_in_r²SCAN_e": 1.68, "against": "the line of Ti_Si(0) in the same crystal", "shift_eV": {"r²SCAN": 0.27, "HSE06": 0.31, "PBEsol": 0.25}, "agreement_between_methods": "The three methods agree on the sign. They span 0.06 eV, or 22% of their mean size.", "parts_in_r²SCAN_eV": {"initial_state": 0.31, "screening": -0.04}, "alignment_and_images_included_in_r²SCAN_eV": 0.33, "reference_sites_in_r²SCAN": [{"neighbours": "4 C at 2.00 to 2.02 Å", "Bader_charge_e": 1.77}]}, {"line": "C 1s", "atom": "C3", "which": "a C that is bonded to H, and is on or near a site of its own, 1.1 Å from the nearest part of the defect", "neighbours_in_r²SCAN": "1 H at 1.08 Å and 3 Si at 1.87 Å", "Bader_charge_in_r²SCAN_e": -1.93, "against": "the line of C on the same kind of site in the perfect crystal", "shift_eV": {"r²SCAN": 0.83, "HSE06": 0.81, "PBEsol": 0.73}, "shift_from_the_mean_line_of_all_its_sites_eV": {"r²SCAN": 0.86, "HSE06": 0.84, "PBEsol": 0.76}, "agreement_between_methods": "The three methods agree on the sign. They span 0.10 eV, or 13% of their mean size.", "parts_in_r²SCAN_eV": {"initial_state": 0.69, "screening": 0.14}, "alignment_and_images_included_in_r²SCAN_eV": 0.35, "reference_sites_in_r²SCAN": [{"share": 0.5, "neighbours": "4 Si at 1.88 to 1.90 Å", "Bader_charge_e": -2.73, "shift_from_the_mean_eV": -0.03}, {"is_this_atom's": true, "share": 0.5, "neighbours": "4 Si at 1.89 Å", "Bader_charge_e": -2.73, "shift_from_the_mean_eV": 0.03}]}, {"line": "Si 2p", "atom": "Si13", "which": "the Si whose bonds the defect changes most, or one of several such, which is on or near a site of its own, 2.6 Å from the nearest part of the defect", "neighbours_in_r²SCAN": "4 C at 1.84 to 1.98 Å and 1 Ti at 2.57 Å", "Bader_charge_in_r²SCAN_e": 2.69, "against": "the line of Si on the same kind of site in the perfect crystal", "shift_eV": {"r²SCAN": 0.59, "HSE06": 0.63, "PBEsol": 0.59}, "shift_from_the_mean_line_of_all_its_sites_eV": {"r²SCAN": 0.61, "HSE06": 0.64, "PBEsol": 0.61}, "agreement_between_methods": "The three methods agree on the sign. They span 0.04 eV, or 7% of their mean size.", "parts_in_r²SCAN_eV": {"initial_state": 0.64, "screening": -0.05}, "alignment_and_images_included_in_r²SCAN_eV": 0.34, "reference_sites_in_r²SCAN": [{"share": 0.5, "neighbours": "4 C at 1.88 to 1.89 Å", "Bader_charge_e": 2.74, "shift_from_the_mean_eV": -0.02}, {"is_this_atom's": true, "share": 0.5, "neighbours": "4 C at 1.89 to 1.90 Å", "Bader_charge_e": 2.73, "shift_from_the_mean_eV": 0.02}]}], "structure_in_r²SCAN": {"shape": "One Ti lies 0.88 Å from a 4-fold site of Si, with 1 H at 1.88 Å, 4 C at 1.96 to 2.15 Å and 3 Si at 2.56 to 2.57 Å. One H lies between the sites, with 1 C at 1.08 Å. Those two atoms are 1.88 Å apart. The site of Si that holds Ti is of kind 1 of 2, which has 4 C at 1.88 to 1.89 Å in the perfect crystal.", "largest_force_eV_per_Å": 0.03, "triplet_above_the_closed_shell_at_this_structure_and_k_point_eV": 2.59, "nearest_and_most_shifted_atoms": {"columns": "atom, x, y and z (Å from the defect's middle), Bader charge (e), and initial-state shift (eV; C 1s, Si 2p and Ti 2p) from its own site in the perfect crystal, or for one of the defect's own atoms from its reference", "rows": ["Ti1 -0.082 0.056 -0.937 +1.68 +0.31", "H2 0.082 -0.056 0.937 -0.17 –", "C3 -0.060 0.039 2.006 -1.93 +0.69", "C4 -0.071 2.006 -0.745 -2.46 +0.19", "C5 -1.769 -0.930 -0.744 -2.46 +0.19", "C6 1.612 -0.922 -0.742 -2.45 +0.23", "C7 -0.073 0.049 -3.084 -2.58 +1.70", "Si8 -0.070 -1.767 2.504 +2.74 +0.27", "Si9 1.501 0.950 2.501 +2.74 +0.27", "Si10 -1.630 0.946 2.473 +2.74 +0.30", "Si11 -0.071 1.976 -2.632 +2.69 +0.63", "Si12 -1.743 -0.916 -2.631 +2.69 +0.64", "Si13 1.593 -0.912 -2.629 +2.69 +0.64", "C14 1.467 -2.617 1.827 -2.73 +0.35", "C15 3.008 0.047 1.826 -2.73 +0.35", "Si16 1.477 -2.645 -0.058 +2.75 +0.32", "Si17 -0.071 0.048 -5.082 +2.70 +0.83", "C18 -1.606 0.932 -5.701 -2.72 +0.43", "C19 1.467 0.934 -5.701 -2.72 +0.44"]}, "references": {"Ti_Si(0)": "One Ti lies on a 4-fold site of Si, with 4 C at 2.00 to 2.02 Å. The site of Si that holds Ti is of kind 1 of 2, which has 4 C at 1.88 to 1.89 Å in the perfect crystal."}, "primitive_cell_Å": ["3.0779 0.0000 0.0000", "-1.5390 2.6655 0.0000", "0.0000 0.0000 10.0772"], "supercell_matrix": [[0, 4, 0], [2, -1, -1], [-5, -2, 0]], "nearest_image_Å": 12.3}, "run_times": ["r²SCAN relaxation in VASP, with core levels and a triplet's single point, 2 runs (160 to 161 atoms): 411 to 1,013 s each on 16 vCPUs (AMD EPYC).", "r²SCAN relaxation of the perfect cell in VASP, with core levels and Bader charges (160 atoms): 369 s on 16 vCPUs (AMD EPYC).", "r²SCAN single point in VASP, and its Bader charges in critic2, 3 runs (160 to 161 atoms): 161 to 319 s each on 16 vCPUs (AMD EPYC, Intel Xeon).", "r²SCAN single points without a core hole and with each, in VASP, from a semilocal warm-up, 4 runs (160 to 161 atoms): 379 to 906 s each on 16 vCPUs (AMD EPYC, Intel Xeon).", "HSE06 single point without a core hole, in VASP, from a semilocal warm-up, 3 runs (160 to 161 atoms): 464 to 651 s each on 16 vCPUs (AMD EPYC).", "HSE06 single point with a core hole, in VASP, from a semilocal warm-up, 8 runs (160 to 161 atoms): 380 to 1,189 s each on 16 vCPUs (AMD EPYC, Intel Xeon).", "PBEsol single points without a core hole and with each, in VASP, from a semilocal warm-up, 4 runs (160 to 161 atoms): 191 to 463 s each on 16 vCPUs (AMD EPYC, Intel Xeon).", "PBEsol single point without a core hole, in VASP, from a semilocal warm-up (160 atoms): 72 s on 16 vCPUs (AMD EPYC)."]}